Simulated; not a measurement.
{"formula": "LaAlTeO6", "space_group": "P-31c", "property": "spin–orbit splittings at the band edges", "method": {"name": "r²SCAN with spin–orbit coupling", "program": "dft", "known_error": "In our tests on 11 semiconductors with no atom heavier than tellurium, r²SCAN's split-off energies were typically 5% under the measured ones (in Carrier and Wei, arXiv:cond-mat/0403409), while its gaps are usually too narrow, and its spin splittings have had only one test against measurement (Sakano et al., arXiv:1205.3005)."}, "notes": ["The bands, and so the gap, were made self-consistent with spin–orbit coupling, with no atom moved.", "The crystal has an inversion, which with time reversal keeps every level twofold, so no band's spins are split.", "Coordinates of k are in the reciprocal axes of the conventional cell.", "The remaining notes are on the crystal's structure and ground state.", "The gap in r²SCAN is typically 20 to 30% too narrow, by our tests."], "structure": {"cell": {"a": 5.069, "c": 10.484}, "sites": [["La", "2b", 0, 0, 0], ["Al", "2c", "1/3", "2/3", 0.25], ["Te", "2d", "2/3", "1/3", 0.25], ["O", "12i", 0.0018, 0.3771, 0.1478]], "relaxed_in": "r²SCAN", "starting_structure": "a calculated one from the Alexandria database"}, "values": {"r²SCAN_gap_without_the_coupling_eV": 4.51, "r²SCAN_gap_with_the_coupling_eV": 4.51, "valence_top_at": "near k = (0.17, 0.17, 0.17)", "conduction_bottom_at": "Γ", "valence_spin_splitting_meV": 0, "valence_spin_splitting_coefficient_α_eV_Å": 0, "conduction_spin_splitting_meV": 0, "conduction_spin_splitting_coefficient_α_eV_Å": 0}, "ground_state": {"method": "r²SCAN", "program": "dft", "energy_above_hull_meV_per_atom": 0, "magnetic_order": "none"}, "notes_on_the_results": {"notes": ["Without the coupling, neither edge is a threefold level that lies clear of the other bands, so no split-off energy is given."]}, "run_times": {"this_property": ["r²SCAN+SOC single point with band energies (18 atoms, 48 k-points, with a search for the band edges over many further k-points): 12 s on 16 vCPUs (AMD EPYC)."]}}